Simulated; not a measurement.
{"formula": "Ca3Au9Al2", "space_group": "Immm", "property": "plasma frequency and Fermi velocity", "method": {"name": "r²SCAN", "program": "The DFT code and BoltzTraP2 26.3.1", "known_error": "In our tests on 28 metals, its plasma frequencies missed the measured ones by 13% in the median and were mostly too high, most of all in the magnets Fe and FeSn, at 1.7 and 2.6 times the measured."}, "notes": ["BoltzTraP2 interpolated the bands from 13269 irreducible k-points. The sums over the Fermi surface are at 300 K, without spin–orbit coupling. The plasma frequency is Drude's, unscreened. All electrons are taken to have one mean free path λ, which isn't calculated. Correlations that make electrons heavier are left out."], "values": {"plasma_frequency_eV": 4.8, "rms_fermi_velocity_1e5_m_per_s": 7.98, "resistivity_times_mean_free_path_1e-16_ohm_m2": 17.9, "lowest_plasma_frequency_eV": 4.26, "highest_plasma_frequency_eV": 5.41, "resistivity_times_mean_free_path_along_best_axis_1e-16_ohm_m2": 14.5, "resistivity_times_mean_free_path_along_worst_axis_1e-16_ohm_m2": 21.7}, "structure": {"cell": {"a": 4.112, "b": 10.798, "c": 12.884}, "sites": [["Ca", "2a", 0, 0, 0], ["Ca", "4i", 0, 0, 0.2996], ["Au", "2d", 0.5, 0, 0.5], ["Au", "8l", 0, 0.2954, 0.1313], ["Au", "8l", 0, 0.3742, 0.3487], ["Al", "4h", 0, 0.201, 0.5]], "relaxed_in": "r²SCAN", "starting_structure": "a calculated one from the Alexandria database"}, "ground_state": {"method": "r²SCAN", "program": "dft", "energy_above_hull_meV_per_atom": 59, "magnetic_order": "none"}, "notes_on_the_results": {"notes": ["The plasma frequency is 5.41 eV along a, 4.67 along c and 4.26 along b, with a root mean square of 4.80. On their own k-mesh, these sums have 0.28 states per eV and atom at the Fermi level.", "The resistivity times λ is 14.5 × 10⁻¹⁶ Ω m² along a, 19.2 along c and 21.7 along b, with a harmonic mean of 17.9."]}, "run_times": {"this_property": ["r²SCAN single point with band energies, 41 runs (14 atoms, 160 k-points): from 14 s (bands at 135 k-points) to 1.7 min (bands at 737 k-points) on 16 vCPUs, summing to 33 min.", "BoltzTraP2, band interpolation and Boltzmann transport, 5 runs (14 atoms, 8 bands): from 5 s (54 irreducible k-points) to 39 s (2,236 irreducible k-points) on 4 vCPUs, summing to 69 s.", "BoltzTraP2, band interpolation and Boltzmann transport, 2 runs (14 atoms, 8 bands): 2.8 min (6,422 irreducible k-points) and 12 min (13,269 irreducible k-points) on 32 vCPUs.", "Together these used 17 vCPU-hours."]}}